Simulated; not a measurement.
{"formula": "Na2Ni(SO4)2·4H2O", "space_group": "P2_1/c", "property": "surface energy and band edges", "of": {"face": "(0 1 0)", "termination": "O, with O at 0.73 Å, S (out of SO) at 1.06 Å, OH at 1.17 Å, O (out of SO) at 1.65 Å, H at 1.82 Å, OH at 2.31 Å and Na at 2.80 Å beneath it as cut"}, "method": {"name": "r²SCAN+U (U = 2.4 eV on Ni) on a slab, with HSE06 for the band edges that are marked so", "program": "dft", "known_error": "Magnets with a gap are untested, and on ten faces of other crystals ionisation energies were on average 0.8 eV too low in r²SCAN and 0.4 eV off in HSE06, and up to 1.7 and 1.1 too low. No slab in those tests had a U."}, "notes": ["The slab was started in the crystal's magnetic order, and no other was tried at the face.", "The band edges are the crystal's own, and leave out the face's states in the gap.", "The moments are sizes, for each element's outermost atoms, however deep those lie. Each is within a sphere whose radius is about 0.4 of its atom's shortest bond, so a change in that bond at the face changes the value by that alone.", "The cut isn't flat, but goes round some atoms.", "The cut breaks 13.5 Na–O (2.35 to 2.54 Å) bonds per nm², besides 6.7 H···O (1.73 to 1.90 Å) hydrogen bonds, for the two new faces together.", "With a U, the d or f electrons at a face may have several states, and no other was sought.", "The slab is bare and stoichiometric. A learned potential (PET-OMat) chose its cut and starting positions, from which r²SCAN+U relaxed it, with its middle held. A reconstruction may have been missed.", "The remaining notes are on the crystal's structure and ground state.", "In our tests on oxides of divalent Mn or Ni, the gap in r²SCAN with a U was mostly too narrow, by up to 1.8 eV.", "r²SCAN+U can choose the wrong magnetic order, or give one to a crystal that really has none."], "caution": "Some of these results are doubtful; see the notes after them.", "values": {"surface_energy_J_per_m2": 0.57, "ionisation_energy_eV": 9.2, "electron_affinity_eV": 4.45, "ionisation_energy_hse06_eV": 10.06, "electron_affinity_hse06_eV": 3.96, "gap_at_face_eV": 3.1, "filled_surface_states_above_valence_top_eV": 1.66, "tensile_surface_stress_averaged_over_directions_N_per_m": -0.3, "outer_atoms_move_out_from_slab_middle_A": {"O": -0.24}, "moment_within_spheres_of_topmost_atoms_μB": {"Ni": 1.7}, "their_moment_within_spheres_in_the_crystal_μB": {"Ni": 1.74}}, "structure": {"cell": {"a": 5.468, "b": 8.162, "c": 11.006, "beta": 99.78}, "sites": [["Na", "4e", 0.1215, 0.0726, 0.3637], ["Ni", "2a", 0, 0, 0], ["H", "4e", 0.2361, 0.7249, 0.0122], ["H", "4e", 0.2208, 0.6364, 0.3432], ["H", "4e", 0.2308, 0.0551, 0.8202], ["H", "4e", 0.3233, 0.6925, 0.637], ["S", "4e", 0.3771, 0.2146, 0.6365], ["O", "4e", 0.1211, 0.5354, 0.336], ["O", "4e", 0.1736, 0.7126, 0.5764], ["O", "4e", 0.2113, 0.0846, 0.5796], ["O", "4e", 0.3207, 0.1272, 0.0718], ["O", "4e", 0.3571, 0.2314, 0.7696], ["O", "4e", 0.3589, 0.6737, 0.87]], "relaxed_in": "r²SCAN+U (U = 2.4 eV on Ni)", "starting_structure": "a measured one from the Crystallography Open Database", "slab": {"atoms": 150, "thickness_A": 24.5, "surface_cell": {"a": 5.47, "b": 11.01, "gamma": 80.2}}}, "ground_state": {"method": "r²SCAN+U", "program": "dft", "energy_above_hull_meV_per_atom": 0, "magnetic_order": "ferromagnetic", "kind_of_order_is_decided_in_this_method": false}, "notes_on_the_results": {"notes": ["Relaxing moves H atoms by up to 1.3 Å, so the values are of a face that has rearranged, and may no longer end as it was cut.", "Another cut of this face, which the learned potential puts about as low or lower, wasn't calculated to the end or failed a check.", "The remaining notes are on the crystal's structure and ground state.", "The magnetic order is undecided, since the lowest states are too close to rank with confidence."]}, "run_times": {"this_property": ["The learned potential PET-OMat, first guess at the structure, which DFT may not use (50 atoms): 8 s on 4 vCPUs (AMD EPYC).", "The learned potential PET-OMat, screening and relaxations of candidate slabs, 6 runs: from 15 s (at most 96 atoms) to 64 min (at most 200 atoms, 13 faces) on 16 vCPUs (AMD EPYC), summing to 1.7 h.", "r²SCAN+U relaxation in a fixed cell, 7 runs (6 k-points, spin-polarised, cell with vacuum): from 91 s (50 atoms, 8 steps) to 5.0 min (150 atoms, 9 steps) on 16 vCPUs (Intel Xeon), summing to 20 min.", "r²SCAN+U single point, 13 runs (spin-polarised): from 22 s (50 atoms, 36 k-points) to 2.9 min (150 atoms, 8 k-points, cell with vacuum) on 16 vCPUs (Intel Xeon), summing to 16 min.", "r²SCAN+U single point with band energies, 5 runs (spin-polarised): from 14 s (50 atoms, 18 k-points, bands at 1 k-point) to 17 min (150 atoms, 8 k-points, bands at 22 k-points, cell with vacuum) on 16 vCPUs (Intel Xeon), summing to 29 min.", "HSE06 single point with band energies (50 atoms, 18 k-points, bands at 3 k-points, spin-polarised): 1.9 min on 16 vCPUs (Intel Xeon).", "HSE06 single point, 3 runs (spin-polarised, cell with vacuum): from 3.3 min (50 atoms, 6 k-points) to 13 min (100 atoms, 6 k-points) on 16 vCPUs (Intel Xeon), summing to 21 min.", "Together these used 50 vCPU-hours.", "These runs were for 4 cuts of its faces together."]}}